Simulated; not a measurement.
{"series": "A film of wurtzite ZnO (0001), 8 cation planes thick, at the polar bulk's lattice, between two like electrodes", "what_changes": "both electrodes", "about": "These values are gathered from the members' own records, and the series may have further members that aren't given here. A pair of members is compared in the methods that have both. The methods disagree on it if two put it in opposite orders, each by more than any stated margin, and it's otherwise too close to tell if one is within that margin. Signs are counted likewise. A percentage is null where the mean size is within the margin. Agreement between methods doesn't show that they're right.", "quantities": [{"quantity": "the electron barrier at the top electrode, with the polarisation pointing towards it, with HSE06's band edges, in eV", "methods_and_checks": ["Each is a shorted, periodic stack at 0 K, relaxed in r²SCAN+rVV10 in VASP from one domain, with interfaces that the learned potential PET-MAD proposed. The other methods are single points on that structure. The electrodes are strained onto the film, by amounts and in cells that can differ between members. An alloy is one ordered arrangement. A stack with an electrode of pure Fe, Co or Ni has collinear spin, and any other has no spin, even if it's magnetic. A barrier is the distance from the Fermi level to the film's band edge, extrapolated to its outermost cations along the straight line of the electrostatic potential at its middle's atoms, whose slope is the field. In a polar (001) fluorite that line is fitted with a tail from each face, which falls to 31% a plane, so its field is the one that the middle would have without the faces' distortions. The values with HSE06's edges are r²SCAN+rVV10's, moved by HSE06's shift of the edge in the film's bulk, so for one bulk their changes are r²SCAN+rVV10's own. These ideal interfaces miss our marks against measured ones, which are rough, oxidised and full of defects. Our 52 barriers with HSE06's edges are a mean of 0.6 eV (28%) off, counting three that we couldn't calculate as wholly wrong, and their changes between electrodes 0.47 eV (94%), with 71% of signs right. In GaN the Fermi level always came out too near the valence band, by up to 1.2 eV. In our own tests, HSE06 in the whole stack differed from its edges alone by a mean of 0.15 eV, and by up to 0.7 (25%). An electrode twice as thick moved two stacks' barriers by up to 0.07 eV (3%), and Quantum ESPRESSO matched VASP's PBEsol barriers to a mean of 0.01 eV (under 1%). Faces of nearly the same energy can have very different barriers, and the search can miss a lower one. Between HfO₂, Hf₀.₅Zr₀.₅O₂ and ZrO₂ on one electrode, beyond the usual shift between those films, 30% of the barriers differed by over 0.25 eV (14% of their mean), and the worst by 2.5 eV, which can reverse the change on switching. So such a difference may come from the face that was found, and not from the film or electrode."]}, {"quantity": "the electron barrier at the top electrode, with the polarisation pointing towards it, in eV", "methods_and_checks": ["Each is a shorted, periodic stack at 0 K, relaxed in r²SCAN+rVV10 in VASP from one domain, with interfaces that the learned potential PET-MAD proposed. The other methods are single points on that structure. The electrodes are strained onto the film, by amounts and in cells that can differ between members. An alloy is one ordered arrangement. A stack with an electrode of pure Fe, Co or Ni has collinear spin, and any other has no spin, even if it's magnetic. A barrier is the distance from the Fermi level to the film's band edge, extrapolated to its outermost cations along the straight line of the electrostatic potential at its middle's atoms, whose slope is the field. In a polar (001) fluorite that line is fitted with a tail from each face, which falls to 31% a plane, so its field is the one that the middle would have without the faces' distortions. These ideal interfaces miss our marks against measured ones, which are rough, oxidised and full of defects. Our 52 barriers with HSE06's edges are a mean of 0.6 eV (28%) off, counting three that we couldn't calculate as wholly wrong, and their changes between electrodes 0.47 eV (94%), with 71% of signs right. In GaN the Fermi level always came out too near the valence band, by up to 1.2 eV. In our own tests, HSE06 in the whole stack differed from its edges alone by a mean of 0.15 eV, and by up to 0.7 (25%). An electrode twice as thick moved two stacks' barriers by up to 0.07 eV (3%), and Quantum ESPRESSO matched VASP's PBEsol barriers to a mean of 0.01 eV (under 1%). Faces of nearly the same energy can have very different barriers, and the search can miss a lower one. Between HfO₂, Hf₀.₅Zr₀.₅O₂ and ZrO₂ on one electrode, beyond the usual shift between those films, 30% of the barriers differed by over 0.25 eV (14% of their mean), and the worst by 2.5 eV, which can reverse the change on switching. So such a difference may come from the face that was found, and not from the film or electrode."]}, {"quantity": "the electron barrier at the top electrode, with the polarisation pointing away from it, with HSE06's band edges, in eV", "methods_and_checks": ["Each is a shorted, periodic stack at 0 K, relaxed in r²SCAN+rVV10 in VASP from one domain, with interfaces that the learned potential PET-MAD proposed. The other methods are single points on that structure. The electrodes are strained onto the film, by amounts and in cells that can differ between members. An alloy is one ordered arrangement. A stack with an electrode of pure Fe, Co or Ni has collinear spin, and any other has no spin, even if it's magnetic. A barrier is the distance from the Fermi level to the film's band edge, extrapolated to its outermost cations along the straight line of the electrostatic potential at its middle's atoms, whose slope is the field. In a polar (001) fluorite that line is fitted with a tail from each face, which falls to 31% a plane, so its field is the one that the middle would have without the faces' distortions. The values with HSE06's edges are r²SCAN+rVV10's, moved by HSE06's shift of the edge in the film's bulk, so for one bulk their changes are r²SCAN+rVV10's own. These ideal interfaces miss our marks against measured ones, which are rough, oxidised and full of defects. Our 52 barriers with HSE06's edges are a mean of 0.6 eV (28%) off, counting three that we couldn't calculate as wholly wrong, and their changes between electrodes 0.47 eV (94%), with 71% of signs right. In GaN the Fermi level always came out too near the valence band, by up to 1.2 eV. In our own tests, HSE06 in the whole stack differed from its edges alone by a mean of 0.15 eV, and by up to 0.7 (25%). An electrode twice as thick moved two stacks' barriers by up to 0.07 eV (3%), and Quantum ESPRESSO matched VASP's PBEsol barriers to a mean of 0.01 eV (under 1%). Faces of nearly the same energy can have very different barriers, and the search can miss a lower one. Between HfO₂, Hf₀.₅Zr₀.₅O₂ and ZrO₂ on one electrode, beyond the usual shift between those films, 30% of the barriers differed by over 0.25 eV (14% of their mean), and the worst by 2.5 eV, which can reverse the change on switching. So such a difference may come from the face that was found, and not from the film or electrode."]}, {"quantity": "the electron barrier at the top electrode, with the polarisation pointing away from it, in eV", "methods_and_checks": ["Each is a shorted, periodic stack at 0 K, relaxed in r²SCAN+rVV10 in VASP from one domain, with interfaces that the learned potential PET-MAD proposed. The other methods are single points on that structure. The electrodes are strained onto the film, by amounts and in cells that can differ between members. An alloy is one ordered arrangement. A stack with an electrode of pure Fe, Co or Ni has collinear spin, and any other has no spin, even if it's magnetic. A barrier is the distance from the Fermi level to the film's band edge, extrapolated to its outermost cations along the straight line of the electrostatic potential at its middle's atoms, whose slope is the field. In a polar (001) fluorite that line is fitted with a tail from each face, which falls to 31% a plane, so its field is the one that the middle would have without the faces' distortions. These ideal interfaces miss our marks against measured ones, which are rough, oxidised and full of defects. Our 52 barriers with HSE06's edges are a mean of 0.6 eV (28%) off, counting three that we couldn't calculate as wholly wrong, and their changes between electrodes 0.47 eV (94%), with 71% of signs right. In GaN the Fermi level always came out too near the valence band, by up to 1.2 eV. In our own tests, HSE06 in the whole stack differed from its edges alone by a mean of 0.15 eV, and by up to 0.7 (25%). An electrode twice as thick moved two stacks' barriers by up to 0.07 eV (3%), and Quantum ESPRESSO matched VASP's PBEsol barriers to a mean of 0.01 eV (under 1%). Faces of nearly the same energy can have very different barriers, and the search can miss a lower one. Between HfO₂, Hf₀.₅Zr₀.₅O₂ and ZrO₂ on one electrode, beyond the usual shift between those films, 30% of the barriers differed by over 0.25 eV (14% of their mean), and the worst by 2.5 eV, which can reverse the change on switching. So such a difference may come from the face that was found, and not from the film or electrode."]}, {"quantity": "the upward polarisation in the film's middle, as a share of the bulk's at the same strain, after relaxing from the upward state", "methods_and_checks": ["Each is a shorted, periodic stack at 0 K, relaxed in r²SCAN+rVV10 in VASP from one domain, with interfaces that the learned potential PET-MAD proposed. The other methods are single points on that structure. The electrodes are strained onto the film, by amounts and in cells that can differ between members. An alloy is one ordered arrangement. A stack with an electrode of pure Fe, Co or Ni has collinear spin, and any other has no spin, even if it's magnetic. The barriers' changes on switching also miss our mark. Eight are a mean of 0.7 eV (130%) from measured ones, which is worse than guessing no change. SrRuO₃'s screening length on BaTiO₃ is 2.1 and 3.4 times two measured ones. An electrode twice as thick moved two stacks' changes by 0.05 eV (14 and 10%). Faces of nearly the same energy can have very different barriers, and the search can miss a lower one. Between HfO₂, Hf₀.₅Zr₀.₅O₂ and ZrO₂ on one electrode, beyond the usual shift between those films, 30% of the barriers differed by over 0.25 eV (14% of their mean), and the worst by 2.5 eV, which can reverse the change on switching. So such a difference may come from the face that was found, and not from the film or electrode."], "members": [{"member": "Ag(111)", "note": "Its cell has 27 Å², with an electrode strained by up to 3%. It has doubts on the k-mesh and carriers that may spill into the film in r²SCAN+rVV10.", "r²SCAN+rVV10": 0.99}, {"member": "Al(111)", "note": "Its cell has 27 Å², with an electrode strained by up to 1%. The film is reconstructed at the face that the polarisation points towards, which can move a barrier by several tenths of an eV. It has doubts on a distorted electrode and the k-mesh. ", "r²SCAN+rVV10": 1.0}, {"member": "Au(111)", "note": "Its cell has 27 Å², with an electrode strained by up to 4%. It has doubts on a distorted electrode, the k-mesh and carriers that may spill into the film in r²SCAN+rVV10.", "r²SCAN+rVV10": 0.98}, {"member": "C-ended TaC(111)", "note": "Its cell has 9 Å², with an electrode strained by up to 2%. It has doubts on the k-mesh. ", "r²SCAN+rVV10": 1.06}, {"member": "C-ended TiC(111)", "note": "Its cell has 9 Å², with an electrode strained by up to 6%. It has doubts on a distorted electrode, the k-mesh and carriers that may spill into the film in r²SCAN+rVV10.", "r²SCAN+rVV10": 1.03}, {"member": "Co(0001)", "note": "Its cell has 36 Å², with an electrode strained by up to 1%. It has doubts on a distorted electrode and the k-mesh. ", "r²SCAN+rVV10": 1.03}, {"member": "CoAl(110)", "note": "Its cell has 45 Å², with an electrode strained by up to 1%. It has doubts on the k-mesh and spin. ", "r²SCAN+rVV10": 1.04}, {"member": "Cu(111)", "note": "Its cell has 36 Å², with an electrode strained by up to 3%. It has doubts on the k-mesh and carriers that may spill into the film in r²SCAN+rVV10.", "r²SCAN+rVV10": 1.02}, {"member": "Hf(0001)", "note": "Its cell has 9 Å², with an electrode strained by up to 1%. The film is reconstructed at the face that the polarisation points towards, which can move a barrier by several tenths of an eV. It has doubts on the k-mesh and carriers that may spill into the film in r²SCAN+rVV10. ", "r²SCAN+rVV10": 1.01}, {"member": "Hf-ended HfN(111)", "note": "Its cell has 9 Å², with an electrode strained by up to 1%. The film is reconstructed at the face that the polarisation points towards, which can move a barrier by several tenths of an eV. It has doubts on the k-mesh and carriers that may spill into the film in r²SCAN+rVV10. ", "r²SCAN+rVV10": 1.0}, {"member": "Ir(111)", "note": "Its cell has 27 Å², with an electrode strained by up to 3%. It has doubts on carriers that may spill into the film in r²SCAN+rVV10.", "r²SCAN+rVV10": 1.03}, {"member": "IrAl(110)", "note": "Its cell has 45 Å², with an electrode strained by up to 7%. It has doubts on a distorted electrode, the k-mesh and carriers that may spill into the film in r²SCAN+rVV10.", "r²SCAN+rVV10": 1.01}, {"member": "Mo(110)", "note": "Its cell has 45 Å², with an electrode strained by up to 5%. The film is reconstructed at the face that the polarisation points towards, which can move a barrier by several tenths of an eV. It has doubts on the k-mesh. ", "r²SCAN+rVV10": 1.0}, {"member": "Mo-ended MoN(0001)", "note": "Its cell has 27 Å², with an electrode strained by up to 2%. The film is reconstructed at the face that the polarisation points towards, which can move a barrier by several tenths of an eV. It has doubts on carriers that may spill into the film in r²SCAN+rVV10. ", "r²SCAN+rVV10": 0.99}, {"member": "MoSi₂(110)", "note": "Its cell has 63 Å², with an electrode strained by up to 6%. It has doubts on the k-mesh. ", "r²SCAN+rVV10": 1.03}, {"member": "N-ended HfN(111)", "note": "Its cell has 9 Å², with an electrode strained by up to 1%. It has doubts on a distorted electrode and the k-mesh. ", "r²SCAN+rVV10": 1.03}, {"member": "N-ended MoN(0001)", "note": "Its cell has 27 Å², with an electrode strained by up to 2%. It has doubts on a distorted electrode. ", "r²SCAN+rVV10": 0.97}, {"member": "N-ended NbN(111)", "note": "Its cell has 9 Å², with an electrode strained by up to 4%. It has doubts on a distorted electrode, the k-mesh and carriers that may spill into the film in r²SCAN+rVV10.", "r²SCAN+rVV10": 1.01}, {"member": "N-ended TaN(111)", "note": "Its cell has 9 Å², with an electrode strained by up to 4%. It has doubts on a distorted electrode and the k-mesh. ", "r²SCAN+rVV10": 1.02}, {"member": "N-ended TiN(111)", "note": "Its cell has 63 Å², with an electrode strained by up to 5%. The film is reconstructed at the face that the polarisation points away from, which can move a barrier by several tenths of an eV. It has doubts on a distorted electrode and a band edge that may pin a lower method. ", "r²SCAN+rVV10": 0.99}, {"member": "N-ended VN(111)", "note": "Its cell has 27 Å², with an electrode strained by up to 4%. It has doubts on a distorted electrode, spin and carriers that may spill into the film in r²SCAN+rVV10.", "r²SCAN+rVV10": 0.97}, {"member": "N-ended WN(0001)", "note": "Its cell has 27 Å², with an electrode strained by up to 1%. It has doubts on a distorted electrode and carriers that may spill into the film in r²SCAN+rVV10.", "r²SCAN+rVV10": 1.01}, {"member": "N-ended ZrN(111)", "note": "Its cell has 9 Å², with an electrode strained by up to 0%. ", "r²SCAN+rVV10": 0.95}, {"member": "Nb-ended NbN(111)", "note": "Its cell has 9 Å², with an electrode strained by up to 4%. The film is reconstructed at the face that the polarisation points towards, which can move a barrier by several tenths of an eV. It has doubts on the k-mesh. ", "r²SCAN+rVV10": 1.03}, {"member": "Ni(111)", "note": "Its cell has 36 Å², with an electrode strained by up to 1%. It has doubts on carriers that may spill into the film in r²SCAN+rVV10.", "r²SCAN+rVV10": 1.03}, {"member": "NiAl(110)", "note": "Its cell has 45 Å², with an electrode strained by up to 2%. It has doubts on the k-mesh. ", "r²SCAN+rVV10": 1.03}, {"member": "O-ended IrO₂(101)", "note": "Its cell has 72 Å², with an electrode strained by up to 4%. It has doubts on spin and carriers that may spill into the film in r²SCAN+rVV10.", "r²SCAN+rVV10": 0.97}, {"member": "O-ended RuO₂(101)", "note": "Its cell has 72 Å², with an electrode strained by up to 4%. It has doubts on carriers that may spill into the film in r²SCAN+rVV10.", "r²SCAN+rVV10": 0.95}, {"member": "Pd(111)", "note": "Its cell has 27 Å², with an electrode strained by up to 1%. It has doubts on spin and carriers that may spill into the film in r²SCAN+rVV10.", "r²SCAN+rVV10": 1.0}, {"member": "Pt(111)", "note": "Its cell has 27 Å², with an electrode strained by up to 0%. It has doubts on carriers that may spill into the film in r²SCAN+rVV10.", "r²SCAN+rVV10": 1.02}, {"member": "Re(0001)", "note": "Its cell has 27 Å², with an electrode strained by up to 1%. It has doubts on the k-mesh and carriers that may spill into the film in r²SCAN+rVV10. ", "r²SCAN+rVV10": 1.03}, {"member": "Rh(111)", "note": "Its cell has 27 Å², with an electrode strained by up to 4%. It has doubts on carriers that may spill into the film in r²SCAN+rVV10.", "r²SCAN+rVV10": 1.02}, {"member": "RhAl(110)", "note": "Its cell has 45 Å², with an electrode strained by up to 6%. It has doubts on the k-mesh. ", "r²SCAN+rVV10": 1.03}, {"member": "Ru(0001)", "note": "Its cell has 27 Å², with an electrode strained by up to 4%. It has doubts on the k-mesh. ", "r²SCAN+rVV10": 1.03}, {"member": "RuAl(110)", "note": "Its cell has 45 Å², with an electrode strained by up to 6%. It has doubts on a distorted electrode and the k-mesh. ", "r²SCAN+rVV10": 1.04}, {"member": "Si-ended CoSi₂(111)", "note": "Its cell has 36 Å², with an electrode strained by up to 1%. It has doubts on a distorted electrode and the k-mesh. ", "r²SCAN+rVV10": 1.03}, {"member": "Si-ended NiSi₂(111)", "note": "Its cell has 36 Å², with an electrode strained by up to 2%. It has doubts on the k-mesh. ", "r²SCAN+rVV10": 1.02}, {"member": "Ta(110)", "note": "Its cell has 45 Å², with an electrode strained by up to 2%. The film is reconstructed at the face that the polarisation points towards, which can move a barrier by several tenths of an eV. It has doubts on a distorted electrode, the k-mesh and carriers that may spill into the film in r²SCAN+rVV10. ", "r²SCAN+rVV10": 1.02}, {"member": "Ta-ended TaC(111)", "note": "Its cell has 9 Å², with an electrode strained by up to 2%. The film is reconstructed at the face that the polarisation points towards, which can move a barrier by several tenths of an eV. It has doubts on the k-mesh. ", "r²SCAN+rVV10": 1.03}, {"member": "Ta-ended TaN(111)", "note": "Its cell has 9 Å², with an electrode strained by up to 4%. The film is reconstructed at the face that the polarisation points towards, which can move a barrier by several tenths of an eV. It has doubts on the k-mesh and carriers that may spill into the film in r²SCAN+rVV10. ", "r²SCAN+rVV10": 1.0}, {"member": "Ti(0001)", "note": "Its cell has 27 Å², with an electrode strained by up to 5%. The film is reconstructed at the face that the polarisation points towards, which can move a barrier by several tenths of an eV. It has doubts on a distorted electrode and the k-mesh. ", "r²SCAN+rVV10": 1.02}, {"member": "Ti-ended TiC(111)", "note": "Its cell has 9 Å², with an electrode strained by up to 6%. The film is reconstructed at the face that the polarisation points towards, which can move a barrier by several tenths of an eV. It has doubts on the k-mesh and carriers that may spill into the film in r²SCAN+rVV10. ", "r²SCAN+rVV10": 1.06}, {"member": "Ti-ended TiN(111)", "note": "Its cell has 63 Å², with an electrode strained by up to 5%. The film is reconstructed at both faces, which can move a barrier by several tenths of an eV. It has doubts on the k-mesh. ", "r²SCAN+rVV10": 1.01}, {"member": "V-ended VN(111)", "note": "Its cell has 27 Å², with an electrode strained by up to 4%. The film is reconstructed at the face that the polarisation points towards, which can move a barrier by several tenths of an eV. It has doubts on a distorted electrode. ", "r²SCAN+rVV10": 1.04}, {"member": "W(110)", "note": "Its cell has 45 Å², with an electrode strained by up to 4%. The film is reconstructed at the face that the polarisation points towards, which can move a barrier by several tenths of an eV. It has doubts on the k-mesh and carriers that may spill into the film in r²SCAN+rVV10. ", "r²SCAN+rVV10": 1.01}, {"member": "W-ended WN(0001)", "note": "Its cell has 27 Å², with an electrode strained by up to 1%. The film is reconstructed at both faces, which can move a barrier by several tenths of an eV. ", "r²SCAN+rVV10": 0.95}, {"member": "WSi₂(110)", "note": "Its cell has 63 Å², with an electrode strained by up to 6%. It has doubts on the k-mesh. ", "r²SCAN+rVV10": 1.04}, {"member": "Zr(0001)", "note": "Its cell has 9 Å², with an electrode strained by up to 0%. It has doubts on the k-mesh and carriers that may spill into the film in r²SCAN+rVV10. ", "r²SCAN+rVV10": 1.0}, {"member": "Zr-ended ZrN(111)", "note": "Its cell has 9 Å², with an electrode strained by up to 0%. The film is reconstructed at the face that the polarisation points towards, which can move a barrier by several tenths of an eV. It has doubts on the k-mesh and carriers that may spill into the film in r²SCAN+rVV10. ", "r²SCAN+rVV10": 0.99}]}, {"quantity": "the top electrode's electron barrier with the polarisation pointing away from it, less that with it pointing towards it, in eV", "methods_and_checks": ["Each is a shorted, periodic stack at 0 K, relaxed in r²SCAN+rVV10 in VASP from one domain, with interfaces that the learned potential PET-MAD proposed. The other methods are single points on that structure. The electrodes are strained onto the film, by amounts and in cells that can differ between members. An alloy is one ordered arrangement. A stack with an electrode of pure Fe, Co or Ni has collinear spin, and any other has no spin, even if it's magnetic. A barrier is the distance from the Fermi level to the film's band edge, extrapolated to its outermost cations along the straight line of the electrostatic potential at its middle's atoms, whose slope is the field. In a polar (001) fluorite that line is fitted with a tail from each face, which falls to 31% a plane, so its field is the one that the middle would have without the faces' distortions. A cubic electrode on a perovskite starts from one registry in both polarities, and otherwise each polarity has its own lowest interfaces. A change in their bonding can outweigh the imperfect screening, and reverse the sign. The barriers' changes on switching also miss our mark. Eight are a mean of 0.7 eV (130%) from measured ones, which is worse than guessing no change. SrRuO₃'s screening length on BaTiO₃ is 2.1 and 3.4 times two measured ones. An electrode twice as thick moved two stacks' changes by 0.05 eV (14 and 10%). Faces of nearly the same energy can have very different barriers, and the search can miss a lower one. Between HfO₂, Hf₀.₅Zr₀.₅O₂ and ZrO₂ on one electrode, beyond the usual shift between those films, 30% of the barriers differed by over 0.25 eV (14% of their mean), and the worst by 2.5 eV, which can reverse the change on switching. So such a difference may come from the face that was found, and not from the film or electrode."]}, {"quantity": "the top electrode's effective screening length, in Å", "methods_and_checks": ["Each is a shorted, periodic stack at 0 K, relaxed in r²SCAN+rVV10 in VASP from one domain, with interfaces that the learned potential PET-MAD proposed. The other methods are single points on that structure. The electrodes are strained onto the film, by amounts and in cells that can differ between members. An alloy is one ordered arrangement. A stack with an electrode of pure Fe, Co or Ni has collinear spin, and any other has no spin, even if it's magnetic. A barrier is the distance from the Fermi level to the film's band edge, extrapolated to its outermost cations along the straight line of the electrostatic potential at its middle's atoms, whose slope is the field. In a polar (001) fluorite that line is fitted with a tail from each face, which falls to 31% a plane, so its field is the one that the middle would have without the faces' distortions. The effective screening length is ε₀ times the barrier's change on switching, over the displacement field's. A cubic electrode on a perovskite starts from one registry in both polarities, and otherwise each polarity has its own lowest interfaces. A change in their bonding can outweigh the imperfect screening, and reverse the sign. The barriers' changes on switching also miss our mark. Eight are a mean of 0.7 eV (130%) from measured ones, which is worse than guessing no change. SrRuO₃'s screening length on BaTiO₃ is 2.1 and 3.4 times two measured ones. An electrode twice as thick moved two stacks' changes by 0.05 eV (14 and 10%). Faces of nearly the same energy can have very different barriers, and the search can miss a lower one. Between HfO₂, Hf₀.₅Zr₀.₅O₂ and ZrO₂ on one electrode, beyond the usual shift between those films, 30% of the barriers differed by over 0.25 eV (14% of their mean), and the worst by 2.5 eV, which can reverse the change on switching. So such a difference may come from the face that was found, and not from the film or electrode."]}, {"quantity": "the field along the polarisation, in MV/cm", "methods_and_checks": ["Each is a shorted, periodic stack at 0 K, relaxed in r²SCAN+rVV10 in VASP from one domain, with interfaces that the learned potential PET-MAD proposed. The other methods are single points on that structure. The electrodes are strained onto the film, by amounts and in cells that can differ between members. An alloy is one ordered arrangement. A stack with an electrode of pure Fe, Co or Ni has collinear spin, and any other has no spin, even if it's magnetic. A barrier is the distance from the Fermi level to the film's band edge, extrapolated to its outermost cations along the straight line of the electrostatic potential at its middle's atoms, whose slope is the field. In a polar (001) fluorite that line is fitted with a tail from each face, which falls to 31% a plane, so its field is the one that the middle would have without the faces' distortions. A cubic electrode on a perovskite starts from one registry in both polarities, and otherwise each polarity has its own lowest interfaces. A change in their bonding can outweigh the imperfect screening, and reverse the sign. The barriers' changes on switching also miss our mark. Eight are a mean of 0.7 eV (130%) from measured ones, which is worse than guessing no change. SrRuO₃'s screening length on BaTiO₃ is 2.1 and 3.4 times two measured ones. An electrode twice as thick moved two stacks' changes by 0.05 eV (14 and 10%). Faces of nearly the same energy can have very different barriers, and the search can miss a lower one. Between HfO₂, Hf₀.₅Zr₀.₅O₂ and ZrO₂ on one electrode, beyond the usual shift between those films, 30% of the barriers differed by over 0.25 eV (14% of their mean), and the worst by 2.5 eV, which can reverse the change on switching. So such a difference may come from the face that was found, and not from the film or electrode."]}, {"quantity": "the electron barrier with the polarisation pointing away from the electrode, where HSE06 was also run in the whole stack, in eV", "methods_and_checks": ["Each is a shorted, periodic stack at 0 K, relaxed in r²SCAN+rVV10 in VASP from one domain, with interfaces that the learned potential PET-MAD proposed. The other methods are single points on that structure. The electrodes are strained onto the film, by amounts and in cells that can differ between members. An alloy is one ordered arrangement. A stack with an electrode of pure Fe, Co or Ni has collinear spin, and any other has no spin, even if it's magnetic. A barrier is the distance from the Fermi level to the film's band edge, extrapolated to its outermost cations along the straight line of the electrostatic potential at its middle's atoms, whose slope is the field. In a polar (001) fluorite that line is fitted with a tail from each face, which falls to 31% a plane, so its field is the one that the middle would have without the faces' distortions. The values with HSE06's edges are r²SCAN+rVV10's, moved by HSE06's shift of the edge in the film's bulk, so for one bulk their changes are r²SCAN+rVV10's own. These ideal interfaces miss our marks against measured ones, which are rough, oxidised and full of defects. Our 52 barriers with HSE06's edges are a mean of 0.6 eV (28%) off, counting three that we couldn't calculate as wholly wrong, and their changes between electrodes 0.47 eV (94%), with 71% of signs right. In GaN the Fermi level always came out too near the valence band, by up to 1.2 eV. In our own tests, HSE06 in the whole stack differed from its edges alone by a mean of 0.15 eV, and by up to 0.7 (25%). An electrode twice as thick moved two stacks' barriers by up to 0.07 eV (3%), and Quantum ESPRESSO matched VASP's PBEsol barriers to a mean of 0.01 eV (under 1%). Faces of nearly the same energy can have very different barriers, and the search can miss a lower one. Between HfO₂, Hf₀.₅Zr₀.₅O₂ and ZrO₂ on one electrode, beyond the usual shift between those films, 30% of the barriers differed by over 0.25 eV (14% of their mean), and the worst by 2.5 eV, which can reverse the change on switching. So such a difference may come from the face that was found, and not from the film or electrode."], "members": [{"member": "Au(111)", "note": "Its cell has 27 Å², with an electrode strained by up to 4%. It has doubts on a distorted electrode, the k-mesh and carriers that may spill into the film in r²SCAN+rVV10.", "HSE06's edges on r²SCAN+rVV10's line-up": 1.0, "HSE06 in the whole stack": 1.35}, {"member": "Pd(111)", "note": "Its cell has 27 Å², with an electrode strained by up to 1%. It has doubts on spin and carriers that may spill into the film in r²SCAN+rVV10.", "HSE06's edges on r²SCAN+rVV10's line-up": 0.6, "HSE06 in the whole stack": 0.75}, {"member": "Pt(111)", "note": "Its cell has 27 Å², with an electrode strained by up to 0%. It has doubts on carriers that may spill into the film in r²SCAN+rVV10.", "HSE06's edges on r²SCAN+rVV10's line-up": 0.33, "HSE06 in the whole stack": 0.47}], "agreement": {"margin": 0.05, "HSE06 in the whole stack against HSE06's edges on r²SCAN+rVV10's line-up": {"on_each_member's_sign": {"agree": 3, "disagree": 0}, "on_each_pair's_order": {"agree": 3, "disagree": 0}, "mean_difference": 0.213, "mean_absolute_difference_as_percent_of_the_mean_size": 33.2, "mean_absolute_difference_in_changes_between_members_as_percent_of_their_mean_size": 31.3}}}, {"quantity": "the electron barrier with the polarisation pointing towards the electrode, where HSE06 was also run in the whole stack, in eV", "methods_and_checks": ["Each is a shorted, periodic stack at 0 K, relaxed in r²SCAN+rVV10 in VASP from one domain, with interfaces that the learned potential PET-MAD proposed. The other methods are single points on that structure. The electrodes are strained onto the film, by amounts and in cells that can differ between members. An alloy is one ordered arrangement. A stack with an electrode of pure Fe, Co or Ni has collinear spin, and any other has no spin, even if it's magnetic. A barrier is the distance from the Fermi level to the film's band edge, extrapolated to its outermost cations along the straight line of the electrostatic potential at its middle's atoms, whose slope is the field. In a polar (001) fluorite that line is fitted with a tail from each face, which falls to 31% a plane, so its field is the one that the middle would have without the faces' distortions. The values with HSE06's edges are r²SCAN+rVV10's, moved by HSE06's shift of the edge in the film's bulk, so for one bulk their changes are r²SCAN+rVV10's own. These ideal interfaces miss our marks against measured ones, which are rough, oxidised and full of defects. Our 52 barriers with HSE06's edges are a mean of 0.6 eV (28%) off, counting three that we couldn't calculate as wholly wrong, and their changes between electrodes 0.47 eV (94%), with 71% of signs right. In GaN the Fermi level always came out too near the valence band, by up to 1.2 eV. In our own tests, HSE06 in the whole stack differed from its edges alone by a mean of 0.15 eV, and by up to 0.7 (25%). An electrode twice as thick moved two stacks' barriers by up to 0.07 eV (3%), and Quantum ESPRESSO matched VASP's PBEsol barriers to a mean of 0.01 eV (under 1%). Faces of nearly the same energy can have very different barriers, and the search can miss a lower one. Between HfO₂, Hf₀.₅Zr₀.₅O₂ and ZrO₂ on one electrode, beyond the usual shift between those films, 30% of the barriers differed by over 0.25 eV (14% of their mean), and the worst by 2.5 eV, which can reverse the change on switching. So such a difference may come from the face that was found, and not from the film or electrode."], "members": [{"member": "Au(111)", "note": "Its cell has 27 Å², with an electrode strained by up to 4%. It has doubts on a distorted electrode, the k-mesh and carriers that may spill into the film in r²SCAN+rVV10.", "HSE06's edges on r²SCAN+rVV10's line-up": 0.42, "HSE06 in the whole stack": 0.64}, {"member": "Pd(111)", "note": "Its cell has 27 Å², with an electrode strained by up to 1%. It has doubts on spin and carriers that may spill into the film in r²SCAN+rVV10.", "HSE06's edges on r²SCAN+rVV10's line-up": 0.72, "HSE06 in the whole stack": 0.99}, {"member": "Pt(111)", "note": "Its cell has 27 Å², with an electrode strained by up to 0%. It has doubts on carriers that may spill into the film in r²SCAN+rVV10.", "HSE06's edges on r²SCAN+rVV10's line-up": 0.97, "HSE06 in the whole stack": 1.22}], "agreement": {"margin": 0.05, "HSE06 in the whole stack against HSE06's edges on r²SCAN+rVV10's line-up": {"on_each_member's_sign": {"agree": 3, "disagree": 0}, "on_each_pair's_order": {"agree": 3, "disagree": 0}, "mean_difference": 0.247, "mean_absolute_difference_as_percent_of_the_mean_size": 35.1, "mean_absolute_difference_in_changes_between_members_as_percent_of_their_mean_size": 9.1}}}]}